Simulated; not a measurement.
{"formula": "Th2Ni4ZnSi3", "space_group": "P-4m2", "property": "plasma frequency and Fermi velocity", "method": {"name": "r²SCAN", "program": "The DFT code and BoltzTraP2 26.3.1", "known_error": "In our tests on 28 metals, its plasma frequencies missed the measured ones by 13% in the median and were mostly too high, most of all in the magnets Fe and FeSn, at 1.7 and 2.6 times the measured."}, "notes": ["BoltzTraP2 interpolated the bands from 324 irreducible k-points. The sums over the Fermi surface are at 300 K, without spin–orbit coupling. The plasma frequency is Drude's, unscreened. All electrons are taken to have one mean free path λ, which isn't calculated. Correlations that make electrons heavier are left out."], "structure": {"cell": {"a": 4.072, "c": 9.542}, "sites": [["Th", "2g", 0, 0.5, 0.2436], ["Ni", "1a", 0, 0, 0], ["Ni", "1b", 0.5, 0.5, 0], ["Ni", "2g", 0, 0.5, 0.63], ["Zn", "1c", 0.5, 0.5, 0.5], ["Si", "1d", 0, 0, 0.5], ["Si", "2g", 0, 0.5, 0.8749]], "relaxed_in": "r²SCAN", "starting_structure": "a calculated one from the Alexandria database"}, "values": {"plasma_frequency_eV": 3.3, "rms_fermi_velocity_1e5_m_per_s": 3.16, "resistivity_times_mean_free_path_1e-16_ohm_m2": 16.2, "lowest_plasma_frequency_eV": 2.36, "highest_plasma_frequency_eV": 3.69, "resistivity_times_mean_free_path_along_best_axis_1e-16_ohm_m2": 13.3, "resistivity_times_mean_free_path_along_worst_axis_1e-16_ohm_m2": 28.3}, "ground_state": {"method": "r²SCAN", "program": "dft", "energy_above_hull_meV_per_atom": 0, "magnetic_order": "none"}, "notes_on_the_results": {"notes": ["The plasma frequency is 3.69 eV in the ab plane and 2.36 along c, with a root mean square of 3.30. On their own k-mesh, these sums have 0.66 states per eV and atom at the Fermi level.", "The resistivity times λ is 13.3 × 10⁻¹⁶ Ω m² in the ab plane and 28.3 along c, with a harmonic mean of 16.2."]}, "run_times": {"this_property": ["r²SCAN single point with band energies (10 atoms, 294 k-points, bands at 60 k-points): 13 s on 4 vCPUs (AMD EPYC).", "r²SCAN single point with band energies, 4 runs (10 atoms, 294 k-points): from 8 s (bands at 135 k-points) to 20 s (bands at 320 k-points) on 16 vCPUs (AMD EPYC), summing to 51 s.", "BoltzTraP2, band interpolation and Boltzmann transport, 3 runs (10 atoms): from 3 s (6 bands, 60 irreducible k-points) to 5 s (7 bands, 135 irreducible k-points) on 4 vCPUs (Intel Xeon), summing to 12 s.", "Together these used 15 vCPU-minutes."]}}